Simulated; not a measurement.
{"formula": "CrSn2F6", "space_group": "P-1", "property": "altermagnetism and spin splitting", "method": {"name": "r²SCAN+U+rVV10 (U = 1 eV on Cr)", "program": "dft", "known_error": "Its classing of a given order agreed with a second analysis for all 137 antiferromagnets in our tests, so it is as sure as the calculated order and structure."}, "notes": ["These values belong to the calculated collinear order, which may well not be the real one, and another order would have others.", "In the calculated order, spins are opposed in all of the Cr–Cr pairs at 4.71 Å and in none at 5.23 Å. The real crystal's pattern can be another.", "The values leave out spin–orbit coupling.", "The remaining notes are on the crystal's structure and ground state.", "In our tests on five chlorides and bromides, the gap in r²SCAN with a U was up to 1.5 eV too narrow. We have tested no fluoride, whose gap may be several eV too narrow.", "r²SCAN+U+rVV10 can choose the wrong magnetic order, or give one to a crystal that really has none."], "caution": "The crystal's structure or ground state is in some doubt; see the notes after the results.", "structure": {"cell": {"a": 4.71, "b": 5.232, "c": 6.031, "alpha": 70.01, "beta": 84.27, "gamma": 91.94}, "sites": [["Cr", "1a", 0, 0, 0], ["Sn", "2i", 0.334, 0.3601, 0.3089], ["F", "2i", -0.0705, 0.3056, 0.7147], ["F", "2i", -0.0539, 0.2236, 0.2103], ["F", "2i", 0.5567, 0.721, 0.0278]], "relaxed_in": "r²SCAN+U+rVV10 (U = 1 eV on Cr)", "starting_structure": "a calculated one from the Alexandria database"}, "values": {"is_altermagnet": false, "largest_spin_moment_within_a_sphere_μB": 3.1}, "ground_state": {"method": "r²SCAN+U+rVV10", "program": "dft", "energy_above_hull_meV_per_atom": 73, "magnetic_order": "antiferromagnetic", "kind_of_order_is_decided_in_this_method": false}, "notes_on_the_results": {"notes": ["It isn't an altermagnet, since a translation takes one spin's atoms to the other's, which makes the two spins' bands the same at every k-point. None of the orders that were searched is one.", "The remaining notes are on the crystal's structure and ground state.", "The crystal's relaxation moved far from the starting structure.", "The magnetic order is undecided, since the lowest states are too close to rank with confidence.", "The gap depends on the order: in r²SCAN+U+rVV10 and on the same k-points, another state, with a net moment of 4.0 μB per formula unit, has a gap that is 0.10 eV narrower."]}}